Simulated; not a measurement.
{"formula": "Au2InGa2", "space_group": "P6_3/mmc", "property": "surface energy and work function", "of": {"face": "(1 0 -1 1)", "terminations": ["InGa, with Au at 0.16 Å beneath it as cut", "Ga, with Ga at 0.73 Å beneath it as cut"]}, "method": {"name": "r²SCAN on a slab", "program": "dft", "known_error": "In our r²SCAN tests, work functions were 0.2 eV too low on average and up to 0.7 (37 faces of 16 crystals), and five elements' mean surface energies within 21% of measurement; compounds' are untested."}, "notes": ["The surface stress is rough: in our test on one face of a metal, it went from 0.8 to 1.9 N/m with the mesh and the thickness.", "The slab's two sides differ, so its energy and stress are their means, and any pair of numbers is in the order of the terminations.", "The slab is bare and stoichiometric. A learned potential (PET-OMat) chose its cut and starting positions, from which r²SCAN relaxed it, with its middle held. A reconstruction may have been missed, and no other thickness was tried.", "The values leave out spin–orbit coupling."], "values": {"mean_surface_energy_J_per_m2": 0.91, "work_function_eV": [4.22, 4.2], "mean_tensile_surface_stress_averaged_over_directions_N_per_m": 0.0, "outer_atoms_move_out_from_slab_middle_A": [{"In": -0.11, "Ga": 0.12}, {"Ga": -0.71}]}, "structure": {"cell": {"a": 4.224, "c": 13.046}, "sites": [["Au", "4f", "1/3", "2/3", 0.138], ["In", "2b", 0, 0, 0.25], ["Ga", "4f", "1/3", "2/3", 0.5626]], "relaxed_in": "r²SCAN", "starting_structure": "a calculated one from the Materials Project", "slab": {"atoms": 30, "thickness_A": 10.6, "surface_cell": {"a": 4.22, "b": 13.71, "gamma": 81.1}}}, "ground_state": {"method": "r²SCAN", "program": "dft", "energy_above_hull_meV_per_atom": 0, "magnetic_order": "none"}, "notes_on_the_results": {"notes": ["The cut breaks 12.2 In–Ga (3.45 Å), 10.5 Au–Ga (2.62 to 2.63 Å), 7.0 Au–In (2.84 Å) and 3.5 Ga–Ga (2.94 Å) bonds per nm², for the two new faces together.", "Another cut of this face gives 0.86 J/m², as the mean of its two sides.", "Another cut of this face gives 0.89 J/m²."]}, "run_times": {"this_property": ["The learned potential PET-OMat, first guess at the structure, which DFT may not use (10 atoms): 15 s on 4 vCPUs (AMD EPYC).", "The learned potential PET-OMat, screening and relaxations of candidate slabs, 3 runs (at most 112 atoms): from 26 s (1 face) to 4.3 min (15 faces) on 16 vCPUs (Intel Xeon), summing to 6.5 min.", "r²SCAN relaxation in a fixed cell, 5 runs (cell with vacuum): from 8 s (10 atoms, 81 k-points, 5 steps) to 2.4 min (30 atoms, 27 k-points, 5 steps) on 16 vCPUs (AMD EPYC), summing to 6.9 min.", "r²SCAN single point, 4 runs (10 atoms): from 23 s (169 k-points, cell with vacuum) to 3.2 min (1,170 k-points) on 4 vCPUs (AMD EPYC), summing to 7.2 min.", "r²SCAN single point, 5 runs: from 49 s (30 atoms, 65 k-points, cell with vacuum) to 2.3 min (60 atoms, 28 k-points, cell with vacuum) on 16 vCPUs (AMD EPYC), summing to 7.3 min.", "Together these used 6.0 vCPU-hours.", "These runs were for 5 cuts of its faces together."]}}